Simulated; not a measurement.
{"material": "amorphous In₃₃Zn₂₉Ga₂₅Sn₁₃ oxide", "family": "amorphous oxide semiconductors", "design": {"base": "In", "second": "Zn", "second_percent": 29, "third": "Ga", "third_percent": 25, "fourth": "Sn", "fourth_percent": 13}, "nominal_atomic_percent": {"Ga": 10.33, "In": 13.64, "O": 58.68, "Sn": 5.37, "Zn": 11.98}, "method": "One cell of this glass, which learned potentials quenched from the melt and DFT then relaxed. One cell's values scatter about the glass's. Springs kept the hot anions from pairing. So fast a quench leaves more disorder than a real glass has, and the composition may really crystallise or unmix. VASP then calculated the cells in r²SCAN+rVV10 at one k-point, without spin. A cell counts as relaxed if no force is over 0.15 eV/Å. A learned potential proposes how the ions follow a strain or a field, and directions in which it slides are pinned. That can leave one cell's modulus a fifth too high. The moduli are Voigt's averages, an upper bound. Neighbours are counted within 1.32 times the cation's usual distance to its three nearest anions, and their means are over the cations. The mean bond length averages each kind of bond's median. The formation energy is from the elements' crystals and molecules, whose runs had their own cutoff and k-meshes, with no correction. The electrons' responses are plain r²SCAN's. The spectrum is of independent electrons on a finer mesh, with the empty bands raised by HSE06's shift. Tauc's line is fitted where α is 30,000 to 200,000 per cm, and no gap is given where it ends well below the cells' lowest transitions. The index is at 633 nm, from ε∞ in a finite field, with that spectrum's dispersion.", "check_against_measurements": {"summary": "Against measurements on dense films and bulk glasses of oxides and oxynitrides, this method's mean error, and its root-mean-square error in a change, were: density 1% low and 5% (45 cases); Young's modulus 18% low and 21% (29 cases); index 1% high and 3% (34 cases); dielectric constant κ 3% low and 37% (76 cases); Tauc gap 13% low and 23% (31 cases, and 1 with no value). Over amorphous materials of all sorts, they were 1% high and 2% for 50 bond lengths, and 1% high and 13% for 53 coordination numbers. No formation energy or thermal conductivity was compared.", "properties": {"density": {"bar": "met", "least_change_taken_as_resolved": "12%"}, "Young's modulus": {"bar": "missed, with an error in a change of 21% (23% among films), against a bar of 11% and 64% for predicting no change", "least_change_taken_as_resolved": "26%"}, "refractive index": {"bar": "missed, with an error in a change of 4.1% among films, against a bar of 3.5% and 19% for predicting no change", "least_change_taken_as_resolved": "7%"}, "dielectric constant κ": {"bar": "missed, with an error in a change of 37% (45% among films), against a bar of 15% and 90% for predicting no change", "least_change_taken_as_resolved": "57%"}, "mean bond length": {"bar": "missed, with an error in a change of 2.7% among films, against a bar of 2% and 22% for predicting no change", "least_change_taken_as_resolved": "4%"}, "mean coordination number": {"bar": "missed, with an error in a change of 13% (15% among films), against a bar of 10% and 69% for predicting no change", "least_change_taken_as_resolved": "17%"}}}, "atoms_in_the_cell": {"Ga": 10, "In": 14, "O": 58, "Sn": 5, "Zn": 12}, "density_g_per_cm3": 6.336, "youngs_modulus_gpa": 109.602, "mean_coordination": 5.171, "mean_bond_length_angstrom": 2.051, "formation_energy_ev_per_atom": -1.799, "bulk_modulus_gpa": 107.35, "shear_modulus_gpa": 41.209, "failures": [], "structure_from_the_learned_potential": {"cubic_cell_side_angstrom": 10.682, "positions_angstrom": {"Ga": [[3.508, 3.369, 4.399], [7.779, 0.709, 1.523], [3.893, 0.247, 5.077], [0.054, 10.092, 0.699], [8.824, 1.783, 6.437], [9.521, 3.323, 0.441], [7.807, 3.752, 8.771], [5.902, 0.856, 9.775], [0.045, 1.517, 8.85], [3.837, 6.405, 2.799]], "In": [[6.861, 7.991, 3.765], [7.598, 8.504, 0.545], [1.719, 1.253, 3.052], [2.53, 7.527, 0.107], [1.086, 4.838, 2.555], [2.22, 2.502, 7.226], [0.992, 7.74, 8.068], [5.541, 2.328, 7.122], [4.733, 10.022, 1.908], [6.679, 9.842, 6.49], [1.91, 4.56, 10.102], [1.757, 8.663, 3.143], [6.428, 5.125, 5.194], [4.957, 4.308, 9.861]], "O": [[6.32, 2.653, 9.484], [5.614, 4.342, 1.199], [5.408, 8.988, 4.967], [3.119, 7.502, 4.269], [2.017, 1.013, 8.684], [6.036, 7.534, 10.29], [10.649, 1.368, 6.946], [2.594, 5.82, 1.413], [3.283, 10.39, 3.401], [9.078, 5.088, 8.332], [1.332, 0.721, 1.109], [2.902, 9.857, 6.256], [5.187, 6.292, 6.511], [8.079, 0.347, 7.412], [7.336, 3.862, 3.612], [3.52, 5.81, 9.386], [9.572, 4.835, 2.744], [10.426, 9.082, 7.129], [9.162, 8.138, 9.971], [0.638, 10.3, 4.138], [6.434, 5.148, 8.636], [5.607, 0.863, 5.478], [3.479, 2.404, 2.856], [10.617, 6.499, 6.476], [8.361, 4.801, 0.227], [0.786, 6.352, 9.653], [0.641, 2.931, 3.549], [7.291, 10.656, 10.556], [0.813, 3.424, 8.573], [3.992, 3.504, 7.826], [3.383, 3.126, 10.671], [8.271, 9.139, 4.912], [9.213, 10.198, 1.877], [5.193, 3.457, 5.175], [9.582, 3.546, 5.714], [2.351, 8.832, 9.226], [0.617, 6.815, 3.616], [8.517, 1.407, 4.547], [9.178, 2.517, 9.494], [0.547, 3.83, 0.77], [6.164, 1.309, 2.299], [10.242, 10.661, 9.724], [3.735, 8.135, 1.774], [2.866, 4.994, 3.884], [4.441, 0.57, 0.265], [0.948, 8.586, 1.247], [2.85, 1.834, 5.352], [7.645, 8.176, 7.548], [5.645, 6.176, 3.321], [8.026, 6.987, 2.155], [5.083, 0.539, 8.157], [7.977, 6.485, 4.974], [1.758, 4.42, 6.326], [4.974, 8.656, 7.692], [6.632, 9.355, 2.208], [2.541, 6.975, 6.845], [7.465, 3.048, 6.993], [8.827, 2.28, 1.807]], "Sn": [[4.013, 8.012, 6.017], [9.327, 3.102, 3.714], [10.544, 4.603, 7.098], [6.149, 7.119, 8.376], [7.264, 5.124, 1.941]], "Zn": [[0.775, 10.374, 6.141], [9.346, 10.301, 3.858], [4.767, 2.575, 1.482], [9.041, 9.618, 8.555], [6.423, 2.037, 4.07], [9.426, 6.559, 3.635], [2.645, 1.329, 10.51], [3.49, 5.344, 7.407], [1.644, 6.168, 5.206], [3.447, 10.101, 8.317], [9.068, 7.748, 6.223], [9.473, 6.25, 9.892]]}}, "structure_relaxed_by_dft": {"cubic_cell_side_angstrom": 10.651, "positions_angstrom": {"Ga": [[3.45, 3.369, 4.411], [7.75, 0.709, 1.49], [3.919, 0.197, 5.042], [0.06, 10.01, 0.676], [8.811, 1.809, 6.388], [9.479, 3.322, 0.423], [7.778, 3.749, 8.705], [5.895, 0.818, 9.685], [0.048, 1.521, 8.816], [3.841, 6.382, 2.795]], "In": [[6.809, 7.991, 3.801], [7.645, 8.497, 0.608], [1.709, 1.234, 3.065], [2.537, 7.48, 0.098], [1.081, 4.825, 2.548], [2.198, 2.469, 7.188], [0.949, 7.723, 8.068], [5.51, 2.33, 7.046], [4.704, 9.983, 1.835], [6.649, 9.881, 6.506], [1.925, 4.526, 10.093], [1.761, 8.637, 3.144], [6.46, 5.073, 5.259], [4.953, 4.277, 9.811]], "O": [[6.297, 2.627, 9.421], [5.58, 4.395, 1.179], [5.364, 8.997, 5.021], [3.137, 7.5, 4.273], [2.026, 0.997, 8.657], [6.124, 7.432, 10.341], [10.647, 1.379, 6.904], [2.592, 5.769, 1.394], [3.284, 10.352, 3.356], [9.052, 5.097, 8.304], [1.325, 0.685, 1.125], [2.893, 9.819, 6.25], [5.168, 6.274, 6.498], [8.064, 0.417, 7.408], [7.315, 3.857, 3.591], [3.533, 5.794, 9.364], [9.559, 4.84, 2.744], [10.373, 9.072, 7.116], [9.199, 8.137, 9.971], [0.629, 10.255, 4.132], [6.412, 5.13, 8.582], [5.62, 0.89, 5.389], [3.436, 2.422, 2.846], [10.574, 6.492, 6.449], [8.328, 4.813, 0.247], [0.787, 6.296, 9.618], [0.643, 2.918, 3.549], [7.29, 10.599, 10.488], [0.821, 3.415, 8.556], [3.968, 3.47, 7.813], [3.405, 3.075, 10.646], [8.212, 9.144, 4.934], [9.168, 10.123, 1.852], [5.146, 3.476, 5.154], [9.571, 3.55, 5.689], [2.29, 8.82, 9.232], [0.625, 6.813, 3.613], [8.495, 1.403, 4.509], [9.132, 2.524, 9.433], [0.548, 3.79, 0.771], [6.094, 1.334, 2.192], [10.209, 10.651, 9.699], [3.747, 8.08, 1.754], [2.845, 5.001, 3.869], [4.384, 0.356, 0.073], [0.96, 8.515, 1.248], [2.845, 1.788, 5.329], [7.592, 8.209, 7.563], [5.653, 6.161, 3.327], [8.026, 7.01, 2.199], [5.147, 0.484, 8.015], [7.951, 6.479, 4.996], [1.768, 4.392, 6.287], [4.889, 8.579, 7.781], [6.599, 9.359, 2.239], [2.502, 6.945, 6.855], [7.413, 3.113, 6.892], [8.808, 2.258, 1.791]], "Sn": [[3.988, 7.976, 6.055], [9.3, 3.098, 3.689], [10.529, 4.606, 7.081], [6.131, 7.107, 8.408], [7.217, 5.168, 1.952]], "Zn": [[0.804, 10.33, 6.135], [9.312, 10.252, 3.843], [4.732, 2.665, 1.509], [8.99, 9.616, 8.551], [6.374, 2.056, 3.981], [9.408, 6.556, 3.661], [2.633, 1.289, 10.496], [3.481, 5.316, 7.381], [1.643, 6.168, 5.194], [3.448, 10.071, 8.356], [9.022, 7.75, 6.228], [9.449, 6.234, 9.895]]}}, "run_times": ["melt and quench on the learned potential PET-MAD-S 1.6 (with VASP's single points, to correct its pressure), 6 runs (99 to 102 atoms): 2,239 to 25,168 s each on 16 vCPUs (AMD EPYC, Intel Xeon).", "r²SCAN+rVV10 relaxation in VASP, 6 runs (99 to 102 atoms): 775 to 10,910 s each on 16 vCPUs (AMD EPYC, Intel Xeon).", "r²SCAN response to a field in VASP, 4 runs (99 to 102 atoms): 1,235 to 3,379 s each on 16 vCPUs (AMD EPYC, Intel Xeon).", "r²SCAN+rVV10 force constants in VASP, 4 runs (99 to 102 atoms): 1,390 to 2,870 s each on 16 vCPUs (AMD EPYC, Intel Xeon).", "r²SCAN+rVV10 elastic constants in VASP, 6 runs (99 to 102 atoms): 2,197 to 4,259 s each on 16 vCPUs (AMD EPYC, Intel Xeon).", "HSE06 levels in VASP, 4 runs (99 to 102 atoms): 388 to 445 s each on 16 vCPUs (AMD EPYC).", "r²SCAN optical spectrum in VASP, 4 runs (99 to 102 atoms): 1,379 to 1,997 s each on 16 vCPUs (AMD EPYC, Intel Xeon)."]}